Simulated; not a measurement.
{"formula": "BaZn2Si2O7", "space_group": "Cmcm", "property": "Seebeck coefficient against doping and temperature", "of": {"carriers": "electrons"}, "method": {"name": "Boltzmann equation at a constant relaxation time, on r²SCAN's bands with spin–orbit coupling", "program": "The DFT code and BoltzTraP2 26.3.1"}, "notes": ["BoltzTraP2 interpolated the bands from 130 k-points that symmetry leaves distinct, and misses further points near the edges by about 1 meV.", "Each mass is that of one parabolic band with as many electrons and the same conductivity or Seebeck coefficient.", "The values without an axis are for grains of all orientations side by side.", "While one sign of carrier conducts, the coefficient depends on how the relaxation time changes with energy, and not on its length. The second set of values has scattering in proportion to the density of states, which in doped crystals missed measurements by more, nearly always falling short, and sometimes had the wrong sign.", "The highest power factor is sought among the dopings of 10¹⁷ to 10²¹ per cm³ that give the coefficient the carriers' own sign, and leave the Fermi level within 0.5 eV of the gap.", "Doping only moves the Fermi level in the static crystal's bands, which is crude at 10²¹ per cm³. Phonon drag and polarons are left out, and whether the crystal can be so doped or so heated isn't calculated.", "The remaining notes are on the crystal's structure and ground state.", "The gap in r²SCAN is typically 20 to 30% too narrow, by our tests."], "caution": "Some of these results are doubtful; see the notes after them.", "structure": {"cell": {"a": 12.96, "b": 7.838, "c": 6.625}, "sites": [["Ba", "4c", 0, 0.2335, 0.25], ["Zn", "8e", 0.2747, 0, 0], ["Si", "8g", 0.1187, 0.7962, 0.25], ["O", "4c", 0, 0.881, 0.25], ["O", "8g", 0.1929, 0.9663, 0.25], ["O", "16h", 0.1317, 0.3104, 0.5445]], "relaxed_in": "r²SCAN", "starting_structure": "a calculated one from the Materials Project"}, "values": {"net_doping_per_cm3": [1e+18, 1e+19, 1e+20, 1e+21], "seebeck_coefficient_microvolt_per_K": {"300 K": [-383, -194, -59, null], "600 K": [-473, -278, -110, null], "900 K": [-527, -330, -150, null]}, "seebeck_coefficient_with_scattering_by_density_of_states_microvolt_per_K": {"300 K": [-334, -153, -37, null], "600 K": [-424, -232, -75, null], "900 K": [-476, -281, -108, null]}, "seebeck_coefficient_by_axis_microvolt_per_K": {"a": {"300 K": [-383, -194, -59, null], "600 K": [-473, -278, -109, null], "900 K": [-526, -329, -149, null]}, "b": {"300 K": [-383, -194, -59, null], "600 K": [-474, -279, -110, null], "900 K": [-527, -331, -151, null]}, "c": {"300 K": [-383, -194, -59, null], "600 K": [-473, -278, -110, null], "900 K": [-527, -330, -150, null]}}, "conductivity_over_relaxation_time_1e18_per_ohm_m_s": {"300 K": [0.065, 0.65, 6.2, null], "600 K": [0.064, 0.63, 6.1, null], "900 K": [0.062, 0.62, 6.0, null]}, "conductivity_over_relaxation_time_by_axis_1e18_per_ohm_m_s": {"a": {"300 K": [0.063, 0.63, 6.0, null], "600 K": [0.062, 0.61, 5.9, null], "900 K": [0.06, 0.59, 5.7, null]}, "b": {"300 K": [0.067, 0.67, 6.4, null], "600 K": [0.066, 0.65, 6.3, null], "900 K": [0.064, 0.64, 6.2, null]}, "c": {"300 K": [0.066, 0.65, 6.2, null], "600 K": [0.064, 0.64, 6.1, null], "900 K": [0.062, 0.62, 6.0, null]}}, "fermi_level_above_the_conduction_band_bottom_eV": {"300 K": [-0.05, 0.02, 0.18, null], "600 K": [-0.15, -0.03, 0.17, null], "900 K": [-0.28, -0.1, 0.14, null]}, "conductivity_mass_in_electron_masses": {"300 K": [0.43, 0.43, 0.45, null], "600 K": [0.44, 0.44, 0.46, null], "900 K": [0.45, 0.46, 0.47, null]}, "seebeck_mass_in_electron_masses": {"300 K": [0.42, 0.42, 0.43, null], "600 K": [0.43, 0.43, 0.43, null], "900 K": [0.43, 0.43, 0.44, null]}, "highest_power_factor_over_relaxation_time_1e10_W_per_m_K2_s": {"300 K": 2.7, "600 K": 7.5, "900 K": 14}, "doping_at_that_power_factor_per_cm3": {"300 K": 3e+19, "600 K": 7e+19, "900 K": 1e+20}, "seebeck_coefficient_at_that_power_factor_microvolt_per_K": {"300 K": -129, "600 K": -131, "900 K": -134}, "gap_of_these_bands_eV": 4.02}, "ground_state": {"method": "r²SCAN", "program": "dft", "energy_above_hull_meV_per_atom": 0, "magnetic_order": "none"}, "notes_on_the_results": {"notes": ["The bands have a gap of 4.02 eV, against a gap of 4.02 eV without spin–orbit coupling.", "Within 0.3 eV of their bottom, the conduction bands have minima at Γ (one valley).", "A null Seebeck coefficient at one doping is where the Fermi level would lie over 0.5 eV beyond the gap, which wasn't calculated.", "The remaining notes are on the crystal's structure and ground state.", "The crystal's relaxation began in space group Cmc2_1 with 24 atoms in the primitive cell, and ended within 0.03 Å of the higher symmetry of space group Cmcm."], "on_the_method": {"known_error": "In our only tests with gaps over 1 eV in r²SCAN, on three oxides and TiCoSb, whose gaps reach 2.2 eV, it fell short of all 14 measured coefficients, typically by a third."}}, "run_times": {"this_property": ["r²SCAN+SOC single point with band energies, 3 runs (24 atoms, 36 k-points): from 54 s (bands at 30 k-points) to 87 s (bands at 109 k-points) on 16 vCPUs (AMD EPYC), summing to 3.3 min.", "BoltzTraP2, band interpolation and Boltzmann transport (24 atoms, 15 bands, 130 irreducible k-points): 4 s on 4 vCPUs (AMD EPYC).", "BoltzTraP2, band interpolation and search for valleys (24 atoms, 15 bands, 130 irreducible k-points): 2 s on 4 vCPUs (AMD EPYC).", "Together these used 53 vCPU-minutes."]}}